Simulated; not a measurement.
{"formula": "BaSe2F10", "space_group": "C2/c", "property": "Seebeck coefficient against doping and temperature", "of": {"carriers": "holes"}, "method": {"name": "Boltzmann equation at a constant relaxation time, on r²SCAN's bands with spin–orbit coupling and without rVV10", "program": "The DFT code and BoltzTraP2 26.3.1", "known_error": "In our only tests with gaps over 1 eV in r²SCAN, on three oxides and TiCoSb, whose gaps reach 2.2 eV, it fell short of all 14 measured coefficients, typically by a third."}, "notes": ["BoltzTraP2 interpolated the bands from 242 k-points that symmetry leaves distinct, and misses further points near the edges by about 2 meV.", "Each mass is that of one parabolic band with as many holes and the same conductivity or Seebeck coefficient.", "While one sign of carrier conducts, the coefficient depends on how the relaxation time changes with energy, and not on its length. The second set of values has scattering in proportion to the density of states, which in doped crystals missed measurements by more, nearly always falling short, and sometimes had the wrong sign.", "Doping only moves the Fermi level in the static crystal's bands, which is crude at 10²¹ per cm³. Phonon drag and polarons are left out, and whether the crystal can be so doped or so heated isn't calculated.", "The remaining notes are on the crystal's structure and ground state.", "The gap of a halide in r²SCAN+rVV10 is typically 25 to 35% too narrow, by our tests."], "caution": "Some of these results are doubtful; see the notes after them.", "structure": {"cell": {"a": 16.616, "b": 4.703, "c": 10.054, "beta": 112.97}, "sites": [["Ba", "4e", 0, 0.0431, 0.25], ["Se", "8f", 0.1563, 0.4237, 0.5705], ["F", "8f", 0.058, 0.2469, 0.5496], ["F", "8f", 0.0783, 0.4422, 0.8786], ["F", "8f", 0.112, 0.2989, 0.1521], ["F", "8f", 0.1699, 0.0979, 0.4744], ["F", "8f", 0.1985, 0.2433, 0.7399]], "relaxed_in": "r²SCAN+rVV10", "starting_structure": "a guess, made by putting other elements into another crystal's structure, and relaxing or resizing it with learned potentials"}, "values": {"net_doping_per_cm3": [1e+18, 1e+19, 1e+20, 1e+21], "seebeck_coefficient_microvolt_per_K": {"300 K": [755, 556, 359, 166], "600 K": [799, 601, 402, 201], "900 K": [819, 620, 422, 220]}, "seebeck_coefficient_with_scattering_by_density_of_states_microvolt_per_K": {"300 K": [707, 509, 313, 135], "600 K": [782, 583, 385, 189], "900 K": [820, 621, 423, 226]}, "seebeck_coefficient_by_axis_microvolt_per_K": {"best conducting": {"300 K": [758, 560, 362, 168], "600 K": [798, 599, 401, 199], "900 K": [814, 615, 416, 214]}, "second": {"300 K": [754, 556, 358, 163], "600 K": [814, 615, 417, 220], "900 K": [850, 652, 454, 256]}, "third": {"300 K": [709, 511, 313, 127], "600 K": [790, 592, 394, 201], "900 K": [840, 642, 444, 249]}}, "conductivity_over_relaxation_time_1e18_per_ohm_m_s": {"300 K": [0.0071, 0.071, 0.71, 6.6], "600 K": [0.0052, 0.052, 0.52, 4.8], "900 K": [0.0039, 0.039, 0.39, 3.6]}, "conductivity_over_relaxation_time_by_axis_1e18_per_ohm_m_s": {"best conducting": {"300 K": [0.018, 0.18, 1.8, 17], "600 K": [0.014, 0.14, 1.3, 13], "900 K": [0.01, 0.1, 1.0, 9.3]}, "second": {"300 K": [0.0019, 0.019, 0.19, 1.7], "600 K": [0.0014, 0.014, 0.14, 1.3], "900 K": [0.0012, 0.012, 0.12, 1.1]}, "third": {"300 K": [0.0011, 0.011, 0.11, 0.84], "600 K": [0.00066, 0.0066, 0.065, 0.58], "900 K": [0.00051, 0.0051, 0.051, 0.47]}}, "fermi_level_below_the_valence_band_top_eV": {"300 K": [-0.17, -0.11, -0.05, 0.02], "600 K": [-0.39, -0.27, -0.15, -0.02], "900 K": [-0.62, -0.44, -0.26, -0.08]}, "conductivity_mass_in_electron_masses": {"300 K": [4.0, 4.0, 4.0, 4.3], "600 K": [5.4, 5.4, 5.5, 5.8], "900 K": [7.2, 7.2, 7.2, 7.7]}, "seebeck_mass_in_electron_masses": {"300 K": [7.6, 7.6, 7.5, 7.1], "600 K": [5.3, 5.3, 5.3, 4.8], "900 K": [4.1, 4.1, 4.1, 3.8]}, "highest_power_factor_over_relaxation_time_1e10_W_per_m_K2_s": {"300 K": 18, "600 K": 20, "900 K": 18}, "doping_at_that_power_factor_per_cm3": {"300 K": 9e+20, "600 K": 1e+21, "900 K": 1e+21}, "seebeck_coefficient_at_that_power_factor_microvolt_per_K": {"300 K": 175, "600 K": 201, "900 K": 220}, "gap_of_these_bands_eV": 5.27}, "ground_state": {"method": "r²SCAN+rVV10", "program": "dft", "energy_above_hull_meV_per_atom": 0, "magnetic_order": "none"}, "notes_on_the_results": {"notes": ["The bands have a gap of 5.27 eV, against a gap of 5.29 eV without spin–orbit coupling.", "Within 0.3 eV of their top, the valence bands have maxima at Γ (one valley, shared by 2 bands) and at a point near k = (0, 0.43, 0.5) (2 valleys, 0.27 eV lower). Here k is in the reciprocal axes of the conventional cell. Valleys with a barrier of under 15 meV between them count as one.", "The values without an axis are for grains of all orientations side by side. In so low a symmetry the axes are the conductivity's principal ones, which are found anew at each doping and temperature. It can conduct under 5% as well along the third as it does at best, so the coefficient there is of little use.", "The highest power factor is sought among the dopings of 10¹⁷ to 10²¹ per cm³ that give the coefficient the carriers' own sign, and leave the Fermi level within 0.5 eV of the gap. At 600 and 900 K it is still rising at one of those limits."]}, "run_times": {"this_property": ["r²SCAN single point (26 atoms, 36 k-points): 15 s on 4 vCPUs (AMD EPYC).", "r²SCAN single point (26 atoms, 108 k-points): 12 s on 16 vCPUs (AMD EPYC).", "r²SCAN single point with band energies, 3 runs (26 atoms, 36 k-points): from 9 s (bands at 15 k-points) to 17 s (bands at 66 k-points) on 16 vCPUs (AMD EPYC), summing to 37 s.", "r²SCAN+SOC single point with band energies, 4 runs (26 atoms, 36 k-points): from 33 s (bands at 30 k-points) to 81 s (bands at 108 k-points) on 16 vCPUs, summing to 3.7 min.", "BoltzTraP2, band interpolation and Boltzmann transport (26 atoms, 8 bands, 242 irreducible k-points): 4 s on 4 vCPUs (Intel Xeon).", "BoltzTraP2, band interpolation and search for valleys (26 atoms, 8 bands, 242 irreducible k-points): 2 s on 4 vCPUs (Intel Xeon).", "Together these used 74 vCPU-minutes."]}}